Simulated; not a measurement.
{"formula": "YAl", "space_group": "Pm-3m", "property": "Bader charges", "method": {"name": "r²SCAN, with Bader's analysis of the density", "program": "our DFT code", "known_error": "In our tests on over 100 crystals, our DFT code's and VASP's mean charges of an element differed by 0.01 e in the median, and by about 0.3 e at most, in perchlorates, where our DFT code's match a calculation with all the electrons."}, "notes": ["A Bader charge is not an oxidation state: in a salt it's usually smaller, and in an alloy it also counts how the atoms share the space.", "Our own script averages the atoms' charges, and gives any maximum of the density on a bond between two like atoms of a non-metal or metalloid to those atoms.", "Electrons between the atoms, as in an electride, count as an atom's unless the density has a maximum there.", "The remaining notes are on the crystal's structure and ground state.", "A real form can lie above another if it is made at high pressure or temperature. DFT can also misrank two forms, as r²SCAN puts rutile above anatase, and hcp Co above bcc."], "values": {"mean_charges_e": {"Y": 1.34, "Al": -1.34}, "mean_basin_volumes_Å3": {"Y": 17.7, "Al": 29.0}}, "structure": {"cell": {"a": 3.602}, "sites": [["Y", "1a", 0, 0, 0], ["Al", "1b", 0.5, 0.5, 0.5]], "relaxed_in": "r²SCAN", "starting_structure": "a calculated one from the Open Quantum Materials Database"}, "ground_state": {"method": "r²SCAN", "program": "our DFT code", "energy_above_hull_meV_per_atom": 41, "magnetic_order": "none"}, "notes_on_the_results": {"notes": ["The remaining notes are on the crystal's structure and ground state.", "The crystal's relaxation began in space group Cmcm with 8 atoms in the primitive cell, and ended within 0.03 Å of the higher symmetry of space group Pm-3m.", "The crystal lies 41 meV per atom above another structure of this formula, one built by analogy with a form of TbAl, in space group Pbcm."]}, "run_times": {"this_property": ["Our DFT code, r²SCAN single point with Bader charges (2 atoms, 4,394 k-points): 5 s on 4 vCPUs (Intel Xeon)."]}}